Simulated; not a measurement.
{"formula": "MgZn4S5", "space_group": "P3m1", "property": "point defect", "of": {"defect": "N on S's site", "site": ["S", "1a", 0, 0, 0.1269]}, "method": {"name": "r²SCAN supercell at one k-point, searched from several starting structures in PBEsol, corrected for its size, and set against HSE06's band edges", "program": "VASP 6.6.1, with our DFT code for the band edges and the permittivity, and pydefect 0.10.1 for the correction", "known_error": "Twenty-four acceptors' levels were 0.26 eV from measured ones on average, and mostly too deep, and localised holes were up to 0.8 eV too deep; formation energies were 0.5 eV off for Schottky and Frenkel pairs, nearly all in halides, and a like calculation of neutral oxygen vacancies was 0.8 eV off."}, "notes": ["The remaining notes are on the crystal's structure and ground state.", "The gap in r²SCAN is typically 20 to 30% too narrow, by our tests."], "caution": "Some of these results are doubtful; see the notes after them.", "values": {"host_band_gap_eV": 3.45, "stable_charges": [0, -1], "further_charges_may_be_stable": true, "transition_levels": [{"charges": "0/-1", "above_valence_band_eV": 0.57, "below_conduction_band_eV": 2.88, "kind": "hole localised at the defect"}], "formation_energy_with_fermi_level_at_valence_band_top_eV": {"+1": 3.26, "0": 2.79, "-1": 3.35}, "formation_energy_with_fermi_level_in_mid_gap_eV": 1.63, "growth_for_these_energies": {"favours_the_defect": "most", "chemical_potentials_from_elements_at_0_K_eV": {"N": -1.03, "S": -1.96}, "in_equilibrium_with": ["the phases into which the crystal would decompose, in its place", "N₂ gas at 1000 K and 1 bar", "elemental Zn", "solid ZnS from the Materials Project"]}, "unpaired_electrons": {"0": 1, "-1": 0}}, "structure": {"cell": {"a": 3.844, "c": 31.549}, "sites": [["Mg", "1a", 0, 0, 0], ["Mg", "1a", 0, 0, 0.2048], ["Zn", "1a", 0, 0, 0.4055], ["Zn", "1a", 0, 0, 0.6023], ["Zn", "1a", 0, 0, 0.7991], ["Zn", "1b", "1/3", "2/3", 0.1022], ["Zn", "1b", "1/3", "2/3", 0.3071], ["Zn", "1b", "1/3", "2/3", 0.5039], ["Zn", "1b", "1/3", "2/3", 0.7007], ["Zn", "1b", "1/3", "2/3", 0.8974], ["S", "1a", 0, 0, 0.1269], ["S", "1a", 0, 0, 0.3313], ["S", "1a", 0, 0, 0.5281], ["S", "1a", 0, 0, 0.725], ["S", "1a", 0, 0, 0.9221], ["S", "1b", "1/3", "2/3", 0.0283], ["S", "1b", "1/3", "2/3", 0.2331], ["S", "1b", "1/3", "2/3", 0.4297], ["S", "1b", "1/3", "2/3", 0.6266], ["S", "1b", "1/3", "2/3", 0.8233]], "relaxed_in": "r²SCAN", "starting_structure": "a calculated one from the Alexandria database"}, "ground_state": {"method": "r²SCAN", "program": "our DFT code", "energy_above_hull_meV_per_atom": 18, "magnetic_order": "none"}, "notes_on_the_results": {"notes": ["Charges from +1 to −1 were calculated, in a supercell of 180 atoms whose images lie 11.5 Å apart. There, at one mean-value k-point, away from Γ, VASP relaxed twelve defect structures with PBEsol, and then, with r²SCAN, the best at each charge that the defect held. A relaxation stops, often at its first step in the second functional, once it is predicted to gain under 4 meV more in the first or 8 meV in the second, and that gain is counted. One that runs out of steps may have up to 50 meV left. The size correction (after Kumagai and Oba) uses a static permittivity of 8.0 to 8.2 by axis. Of three sites it is on the one that is lowest at a charge of −1, by 0.02 and 0.03 eV in PBEsol. Its other charges were started only there, and on another site its levels may differ. Of the ten sites that S has, only three were calculated.", "Aligned by the mean electrostatic potential, HSE06's valence-band top lies 0.46 eV below r²SCAN's, and its conduction-band bottom 0.17 eV above r²SCAN's, whose gap is 2.82 eV with the supercell's settings. Unless it is said below, a deep level stays put while those edges move, so its depth changes by that edge's shift.", "At the level (0/−1) the hole is localised on a single N (one with 1 Mg and 3 Zn neighbours). Its energy is taken from the orbital that it empties, in the distorted cell with that orbital filled, since r²SCAN would spread it out, and moves with the valence-band top from r²SCAN to HSE06. In our tests holes that spread this far over their neighbours came out 0.2 to 0.3 eV too deep in a cell of the usual size. It isn't known whether the defect can turn positive, since no starting structure put a second hole into the first one's distortion.", "At a charge of −1, it has 3 Zn at 1.96 Å and 1 Mg at 2.03 Å, where S had 3 Zn at 2.35 Å and 1 Mg at 2.46 Å. At a charge of 0 the defect has the localised hole. 35% of its orbital is on one N, with 17% in all on two Zn and 21% in all on three S nearby. The N's 3 bonds to Zn, of 1.96 Å, lengthen by between 0.04 and 0.11 Å, and its bond to Mg, of 2.03 Å, lengthens by 0.07 Å.", "At a charge of +1 it or the atoms near it can rearrange, but the best such structure that was found misses being stable by 0.47 eV where it comes nearest: it has 1 S at 1.86 Å and 3 Zn at 1.98 to 2.12 Å, where S had 3 Zn at 2.35 Å and 1 Mg at 2.46 Å (of which 1 Mg is now 4.92 Å away), and lies 1.3 Å off the site, and one Mg atom has moved 1.2 Å away from the defect's site.", "These energies put the crystal 18 meV per atom above its competing phases of other formulas, which is within the functional's error, so it is taken as level with them, which narrows the chemical potentials' range or fixes them.", "The following capture's numbers are only for information, and aren't settled, since the carrier is loosely trapped, and in GaN such a one's emission came out 0.8 eV too low. At a charge of 0 the defect can capture an electron from the conduction-band bottom, which frees 2.88 eV. The atoms then move, by 2.9 amu^½ Å in mass-weighted distance, and give 0.38 eV to phonons, so the emission peaks at 2.50 eV. Of that relaxation, 0.04 eV is the correction for the cell's size, mostly for the ions' polarisation beyond it. The motion and its forces are only those within the cell. By the forces that set off that motion, the phonons' mean energy is 40 meV, and so the Huang–Rhys factor is 9.7. That makes the band 0.29 eV wide at half its height in the cold, and 0.36 eV at 300 K. The two states' parabolas cross 4.1 eV up, which is the classical barrier to capture without light. Any error in HSE06's gap passes into these energies.", "N₂ is taken as no richer than at 1000 K and 1 bar, and all else is at 0 K. With the Fermi level less than 0.10 eV below the conduction-band bottom its energy is below zero, so it would form until it had pushed the Fermi level back.", "Only the nearest neighbours are listed, so longer bonds may be left out. HSE06 often makes so wide a gap too narrow, by a few tenths of an eV or, in the widest, by over 2 eV, so levels may lie further from one edge or both than is given, and one just inside the true gap may be missed. The edges' error also passes into the formation energies of charged states, and of those with a shallow or localised carrier."]}, "run_times": {"this_property": ["Our DFT code, r²SCAN single point (20 atoms, 36 k-points): 17 s on 4 vCPUs (AMD EPYC).", "Our DFT code, HSE06 single point (20 atoms, 36 k-points): 94 s on 16 vCPUs (AMD EPYC).", "Our DFT code, r²SCAN single point with band energies (20 atoms, 64 k-points, bands at 4 k-points): 37 s on 4 vCPUs (AMD EPYC).", "Our DFT code, r²SCAN DFPT Γ-point phonons, permittivity and Born charges with their ground state (20 atoms, 49 k-points, further k-points of its own for the field's response): 2.1 min on 16 vCPUs (AMD EPYC).", "pydefect, finite-size charge corrections, 18 runs: 2 to 7 s each on 4 vCPUs (AMD EPYC), summing to 76 s.", "Its runs, timed or not, include those on the perfect crystal, and any on an element, but not those behind its hull of competing phases."]}}